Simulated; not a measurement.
{"formula": "C5H4O2S3", "space_group": "P2_1/c", "property": "band gap", "method": {"name": "HSE06, without phonons or spin–orbit coupling, but for the values that name the coupling", "program": "dft", "known_error": ""}, "notes": ["Coordinates of k are in the reciprocal axes of the conventional cell."], "structure": {"cell": {"a": 5.447, "b": 13.156, "c": 10.831, "beta": 118.26}, "sites": [["C", "4e", 0.0737, 0.0508, 0.3688], ["C", "4e", 0.0844, 0.7024, 0.0339], ["C", "4e", 0.1051, 0.5588, 0.7117], ["C", "4e", 0.2033, 0.5602, 0.2187], ["C", "4e", 0.1946, 0.087, 0.8343], ["H", "4e", 0.1199, 0.501, 0.6431], ["H", "4e", 0.2248, 0.6256, 0.7137], ["H", "4e", 0.2068, 0.1458, 0.7661], ["H", "4e", 0.2977, 0.1132, 0.9425], ["O", "4e", 0.2377, 0.5197, 0.8537], ["O", "4e", 0.3528, 0.5007, 0.331], ["S", "4e", 0.1037, 0.703, 0.4372], ["S", "4e", 0.221, 0.1396, 0.5032], ["S", "4e", 0.3721, 0.6577, 0.181]], "relaxed_in": "r²SCAN+rVV10", "starting_structure": "a measured one from the Crystallography Open Database"}, "values": {"band_gap_eV": 2.57, "gap_type": "direct", "valence_top_at": "zone-boundary point k = (0.5, 0, 0)", "conduction_bottom_at": "zone-boundary point k = (0.5, 0, 0)", "least_direct_gap_eV": 2.57, "band_gap_with_spin_orbit_eV": 2.57}, "ground_state": {"method": "r²SCAN+rVV10", "program": "dft", "energy_above_hull_meV_per_atom": 347, "band_gap_eV": 1.89, "magnetic_order": "none"}, "notes_on_the_results": {"notes": ["The valence bands are as high at a point near k = (0.4, 0, −0.8), to within 0.01 eV.", "Spin–orbit coupling doesn't change the gap in r²SCAN on this structure, and so is taken not to change HSE06's.", "The remaining notes are on the crystal's structure and ground state.", "Its volume ends 5% smaller than in the measured structure from which it began. The calculation leaves out thermal and zero-point expansion."]}, "run_times": {"this_property": ["HSE06 single point with band energies (56 atoms, 20 k-points, bands at 7 k-points): 74 s on 32 vCPUs (Intel Xeon).", "r²SCAN single point, 2 runs (56 atoms): 13 s (20 k-points) and 35 s (60 k-points) on 16 vCPUs (Intel Xeon).", "r²SCAN single point with band energies, 3 runs (56 atoms, 20 k-points): from 10 s (bands at 22 k-points) to 17 s (bands at 17 k-points) on 16 vCPUs, summing to 41 s.", "r²SCAN+SOC single point with band energies (56 atoms, 20 k-points, with a search for the band edges over many further k-points): 24 s on 16 vCPUs (AMD EPYC).", "Together these used 70 vCPU-minutes.", "Of these, the runs added for a study of the band edges with spin–orbit coupling (methods run: r²SCAN, r²SCAN+SOC) used 30 vCPU-minutes.", "A calculation may also rest on runs that weren't added for it."]}}